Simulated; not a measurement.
{"formula": "La2IrPt", "space_group": "P2_1/m", "property": "relaxed structure and formation energy", "method": {"name": "r²SCAN", "program": "our DFT code", "known_error": "On alloys and other crystals with few anions or none in our tests, it missed measured formation enthalpies by 0.05 eV per atom and volumes by 1.5% on average. Its competing phases and elements may have used any of our builds. Put on one zero, their energies agreed within 0.13 meV per atom in nine of ten, but about one magnetic run in fifty ended in another state."}, "notes": ["A learned potential took the relaxation's first steps, and DFT finished it. No distortion of lower symmetry was looked for, except any that an order of spins or orbitals brings, so the crystal may be unstable against one.", "The values with spin–orbit coupling rest on a further run, with no atom moved. All the others leave it out. In our tests on six compounds, our DFT code and VASP differed by 0.01 eV per atom on average in the coupling's effect on the formation energy.", "The hull is built from a list of measured and predicted phases of these elements, in the same method. Most of those were relaxed by a learned potential and then loosely by DFT, which in a few left the potential's cell as it was.", "In our tests the cohesive energies of 22 transition metals missed by 0.4 eV per atom on average, and a compound carries its elements' errors in proportion.", "The states at the Fermi level are averaged over about 0.1 eV.", "A label such as La1 counts that element's sites, in the structure's order.", "The formation energy is relative to double hcp La, fcc Ir and fcc Pt."], "structure": {"cell": {"a": 6.008, "b": 4.33, "c": 8.052, "beta": 109.8}, "sites": [["La", "2e", 0.2222, 0.25, 0.4377], ["La", "2e", 0.2255, 0.25, 0.9243], ["Ir", "2e", 0.682, 0.25, 0.2926], ["Pt", "2e", 0.6773, 0.25, 0.7947]], "relaxed_in": "r²SCAN", "before_relaxation": {"source": "a calculated one from the Open Quantum Materials Database", "space_group": "P2_1/m", "cell": {"a": 5.988, "b": 4.379, "c": 8.015, "beta": 109.8}, "sites": [["La", "2e", 0.2231, 0.25, 0.4367], ["La", "2e", 0.2276, 0.25, 0.9251], ["Ir", "2e", 0.6825, 0.25, 0.2937], ["Pt", "2e", 0.6804, 0.25, 0.7958]]}}, "values": {"formation_energy_eV_per_atom": -1.035, "energy_above_hull_meV_per_atom": 10, "cohesive_energy_eV_per_atom": 6.2, "band_gap_eV": 0.0, "states_at_fermi_level_per_eV_per_atom": 0.48, "unenhanced_sommerfeld_coefficient_mJ_per_K2_per_mol_of_atoms": 1.13, "density_g_per_cm3": 11.21, "volume_Å3_per_atom": 24.64, "magnetic_order": "none", "formation_energy_with_spin_orbit_eV_per_atom": -0.992, "band_gap_with_spin_orbit_eV": 0.0, "states_at_fermi_level_with_spin_orbit_per_eV_per_atom": 0.52, "dimensions_of_bonding": 3, "is_polar": false, "nearest_neighbours_Å": {"La–Ir": 2.95, "Ir–Pt": 2.97}, "neighbours": {"La1": "4 Ir (2 at 2.98, 1 at 3.05 and 1 at 3.34 Å), 3 Pt (2 at 3.05 and 1 at 3.23 Å) and 7 La at 3.82 to 3.91 Å", "La2": "3 Ir (2 at 2.95 and 1 at 3.29 Å), 4 Pt (2 at 3.04, 1 at 3.10 and 1 at 3.22 Å) and 7 La at 3.78 to 3.97 Å", "Ir": "7 La at 2.95 to 3.34 Å and 2 Pt at 2.97 Å", "Pt": "2 Ir at 2.97 Å and 7 La at 3.04 to 3.23 Å"}, "lowest_mixture_of_other_formulas": [{"formula": "LaIr", "space_group": "P6_3/mmc", "share_of_atoms": 0.5, "formation_energy_eV_per_atom": -0.8, "structure_is_from": "Alexandria"}, {"formula": "LaPt", "space_group": "Cmcm", "share_of_atoms": 0.5, "formation_energy_eV_per_atom": -1.273, "structure_is_from": "the Materials Project"}], "energy_above_that_mixture_meV_per_atom": 2}, "notes_on_the_results": {"notes": ["The crystal lies 10 meV per atom above another structure of this formula, one built by analogy with a form of IrPtSn₂, in space group P-3m1. That structure has a formation energy of −1.045 eV per atom and 25.9 Å³ per atom, and is listed with 4 atoms in its primitive cell. On its own mesh of k-points, that structure's gap is zero in r²SCAN.", "The relaxed crystal is itself among the listed phases, one from OQMD.", "No lower state came from starting with parallel spins."]}, "run_times": {"relaxation_and_ground_state": ["The learned potential PET-MAD, first guess at the structure, which DFT may not use (8 atoms): 16 s on 4 vCPUs (AMD EPYC).", "Our DFT code, r²SCAN single point, 4 runs (8 atoms): from 7 s (168 k-points, light settings) to 62 s (168 k-points, spin-polarised, light settings) on 4 vCPUs, summing to 2.0 min.", "Our DFT code, r²SCAN single point (8 atoms, 480 k-points): 11 s on 16 vCPUs (AMD EPYC).", "Our DFT code, r²SCAN relaxation (8 atoms, 210 k-points, 6 steps): 26 s on 16 vCPUs (Intel Xeon).", "Our DFT code, r²SCAN single point with band energies (8 atoms, 240 k-points, bands at 324 k-points): 11 s on 16 vCPUs (AMD EPYC).", "Our DFT code, r²SCAN single point with density of states (8 atoms, 96 k-points, 768-point k-mesh for the density of states): 8 s on 16 vCPUs (AMD EPYC).", "Our DFT code, r²SCAN+SOC single point with density of states (8 atoms, 96 k-points, 768-point k-mesh for the density of states): 79 s on 16 vCPUs (Intel Xeon).", "Together these used 45 vCPU-minutes."]}}